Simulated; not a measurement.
{"formula": "Tl2NiPd3Se6", "space_group": "P-3m1", "property": "electric field gradients and quadrupole couplings", "method": {"name": "r²SCAN", "program": "our DFT code", "known_error": "In our tests on 74 crystals, 83 quadrupole couplings of various elements lay typically 10% from the measured ones, and within 25% four times in five, though small ones can be far off."}, "notes": ["The gradients are for atoms at rest. Vzz is the tensor's principal value of largest size. A coupling is the size of eQVzz/h, for the isotope's tabulated quadrupole moment Q (Stone, IAEA, INDC(NDS)-0833, 2021).", "Spin–orbit coupling is left out, which can move the gradients at and beside Tl. In our tests it moved some heavy elements' by next to nothing, and Bi's in Bi₂Se₃ by over half.", "The gradient at Ni is less sure than the known error says. In our repeats of gradients over 0.3 × 10²¹ V/m² that passed our other checks, our DFT code's and VASP's sizes differed by over a quarter at 17 of 48 sites of Ni and 12 of 44 of Ir, against 4% of all others.", "We haven't compared a gradient at Tl with measurement, so the known error doesn't cover it."], "caution": "Some of these results are doubtful; see the notes after them.", "values": {"sites": {"Tl": {"Vzz_1e21_V_per_m2": -15.6, "asymmetry": 0.0}, "Ni": {"Vzz_1e21_V_per_m2": 0.39, "asymmetry": 0.0, "Vzz_axis": "along c", "isotope": "61Ni", "quadrupole_coupling_size_MHz": 1.53, "highest_NQR_line_MHz": 0.767}, "Pd": {"Vzz_1e21_V_per_m2": null}, "Se": {"Vzz_1e21_V_per_m2": -6.07, "asymmetry": 0.05}}}, "structure": {"cell": {"a": 7.26, "c": 5.997}, "sites": [["Tl", "2d", "1/3", "2/3", 0.3616], ["Ni", "1a", 0, 0, 0], ["Pd", "3e", 0.5, 0, 0], ["Se", "6i", 0.1626, 0.8374, 0.7882]], "relaxed_in": "r²SCAN", "starting_structure": "a calculated one from the Open Quantum Materials Database"}, "ground_state": {"method": "r²SCAN", "program": "our DFT code", "energy_above_hull_meV_per_atom": 0, "magnetic_order": "none"}, "notes_on_the_results": {"notes": ["In 10²¹ V/m², Vzz comes out as −1.5 (asymmetry 0.94) at Pd. That isn't given as a value, since it's what is left of large parts that cancel, on which our codes have disagreed.", "By Löwdin's projections, Ni's d orbitals hold 8.64 electrons, and dxy + dx²−y² − (dxz + dyz)/2 − dz² is −0.03, with z along the axis of Vzz. These counts move charge from anions to cations, so they compare only between sites with like neighbours, and to about 0.03 electron. A positive imbalance makes Vzz more positive, but uneven p orbitals, which aren't counted, often outweigh it.", "Where the asymmetry is near 1, Vzz's sign and axis say little.", "The remaining notes are on the crystal's structure and ground state.", "Without spin–orbit coupling, a narrow gap in r²SCAN of a compound of Sb, Te, Hg or Tl can be too wide as well as too narrow."]}, "run_times": {"this_property": ["Our DFT code, r²SCAN single point with electric field gradients (12 atoms, 150 k-points): 38 s on 4 vCPUs (Intel Xeon).", "Our DFT code, r²SCAN single point (12 atoms, 150 k-points): 49 s on 4 vCPUs (Intel Xeon).", "Together these used 5.8 vCPU-minutes."]}}